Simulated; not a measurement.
{"formula": "TlSbS2", "space_group": "P-1", "property": "the electronic and static permittivities, Born charges and optical vibrations at Γ", "method": {"name": "the dielectric response, starting from the crystal as relaxed in r²SCAN+D4", "program": "our DFT code", "run_in": "r²SCAN+D4", "as_run": ["Our DFT code calculated the response to a field by perturbation theory in r²SCAN, and the vibrations at Γ from displacements in r²SCAN+D4, for the relaxed crystal."], "by_quantity": ["birefringence: r²SCAN, of the electrons alone, at long wavelengths; in size", "electronic permittivity: r²SCAN", "refractive index: r²SCAN, of the electrons alone, at long wavelengths"], "in_general": "Perturbation theory gives the electronic permittivity and, except in most magnets, the Born charges. Where it can't take the ground state's functional, another stands in. Harmonic vibrations give the ions' part. Against measurements, r²SCAN's electronic permittivity was typically 5% off (HSE06's 2%), at worst 31% high or 66% low, and the top frequency 3%. Across 120 crystals, r²SCAN's static permittivity was typically 4% off below 20, and 21% above. Our DFT code gives the electrons' response and force constants. A repeat uses VASP. Our own scripts take slopes where runs give only forces or Berry phases, impose symmetry and sum rules, find the modes, and apply Gonze and Lee's formulas."}, "notes": ["Our DFT code calculated the response to a field by perturbation theory in r²SCAN, and the vibrations at Γ from displacements in r²SCAN+D4, for the relaxed crystal."], "structure": {"cell": {"a": 6.213, "b": 6.404, "c": 11.885, "alpha": 100.67, "beta": 98.66, "gamma": 104.28}, "sites": [["Tl", "2i", 0.062, 0.3057, 0.1623], ["Tl", "2i", 0.3957, 0.7227, 0.5847], ["Sb", "2i", 0.0926, 0.212, 0.6579], ["Sb", "2i", 0.4674, 0.7854, 0.0926], ["S", "2i", 0.0883, 0.1805, 0.4044], ["S", "2i", 0.1305, 0.2135, 0.8795], ["S", "2i", 0.4882, 0.8189, 0.8635], ["S", "2i", 0.5025, 0.7736, 0.3209]], "relaxed_in": "r²SCAN+D4", "starting_structure": "a measured one from the Crystallography Open Database"}, "values": {"electronic_permittivity": "8.54 (in r²SCAN)", "static_permittivity": 45.8, "refractive_index": "2.923 (in r²SCAN)", "birefringence": "0.582 (in r²SCAN)", "lowest_optical_vibration_at_Γ_in_cm⁻¹": 28, "highest_vibration_at_Γ_without_the_longitudinal_shift_in_cm⁻¹": 341, "highest_vibration_at_Γ_with_the_longitudinal_shift_in_cm⁻¹": 354}, "notes_on_the_results": {"notes": ["Electronic permittivity ε∞, with the ions held: principal values of 7.15, 7.87 and 10.61, with a mean of 8.54. Well below the gap and above the vibrations, the mean gives a refractive index of 2.923, and the birefringence is 0.582.", "Born charges in e, as means over directions, with their range over an element's sites: Tl +2.19, Sb +3.12 to +3.37, S −2.86 to −2.57.", "Static permittivity, with the ions free and the cell held: principal values of 13.6, 19.0 and 105, with a mean of 45.8. Of the 37.2 that the ions add to the mean, 11.6 comes from the vibration at 28 cm⁻¹ (kinetic energy 53% Tl, 36% Sb and 11% S), 6.58 from that at 104 cm⁻¹ (74% S and 23% Sb) and 5.21 from that at 49 cm⁻¹ (49% Tl, 29% Sb and 22% S). The polar vibrations' mean frequency, weighted by what each adds and taken over inverse squares, is 42 cm⁻¹.", "Optical vibrations at Γ, without the longitudinal shift, run from 28 to 341 cm⁻¹, and number 45. The lowest one's kinetic energy is 53% Tl, 36% Sb and 11% S, and the highest one's 81% S and 19% Sb. With the field that a long polar wave brings, the highest frequency in any direction is 354 cm⁻¹."]}, "run_times": {"this_calculation": ["Our DFT code, r²SCAN+D4 finite-difference Γ-point phonons with their ground state (16 atoms, 40 k-points): 4.3 min on 16 vCPUs (AMD EPYC).", "Our DFT code, r²SCAN DFPT permittivity and Born charges with their ground state (16 atoms, 40 k-points, further k-points of its own for the field's response): 2.6 min on 16 vCPUs (Intel Xeon).", "Together these used 1.9 vCPU-hours."]}}